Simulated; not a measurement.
{"formula": "BaCu3In2", "space_group": "Cmcm", "property": "optical response and colour of a metal", "method": {"name": "r²SCAN", "program": "dft", "known_error": "In our tests on 21 metals, its reflectance near 633 nm missed the measured one by 4 percentage points in the median, but by 19 to 28 in copper, TiN and AuAl₂, and in an earlier test by 38 in VN."}, "notes": ["The spectrum is that of independent particles, without local fields or spin–orbit coupling. The free electrons' damping isn't calculated, but taken as 0.1 eV. The transitions between bands are smeared by 0.1 eV, and their lifetimes, which would smooth peaks and dips, are left out.", "A reflectance is a flat surface's at normal incidence, and the colour is that of its mirror reflection in daylight. They and ε are means over polarisations. The film is free-standing and has that mean ε, and the sunlight is AM1.5G. The sphere is far smaller than the wavelength, and a value for a range is a mean over photon energy.", "r²SCAN puts the filled d bands of Cu too high, so any transitions from them begin too low, in a true metal by some tenths of an eV.", "The lowest plasmon is taken as the first energy at which ε₁ rises through zero with an ε₂ under 2, or under 5 if that zero is sharp. The strongest peak of energy loss can lie far higher. Over 8 eV ε₁ often grazes zero, so the plasmon can be many eV wide, and another zero could have counted. Its energy hasn't been tested against measurement."], "values": {"unscreened_plasma_energy_of_free_electrons_eV": 3.64, "least_unscreened_plasma_energy_over_polarisations_eV": 2.91, "polarisation_of_plasmon_and_onset": "along c", "lowest_plasmon_eV": 10.52, "interband_onset_eV": null, "reflectance_percent": {"450 nm": 57, "550 nm": 60, "633 nm": 64, "650 nm": 64}, "permittivity_at_633_nm": {"ε1": -8.4, "ε2": 18}, "interband_ε2": {"0.5 eV": 69, "0.75 eV": 57, "1 eV": 44, "1.25 eV": 32, "1.5 eV": 24, "2 eV": 17, "3 eV": 9.3, "5 eV": 5.0}, "plasmonic_quality_−ε1/ε2_at_633_nm": 0.45, "colour_CIELAB": {"L*": 82, "a*": 2, "b*": 3, "C*": 4}, "sunlight_absorbed_by_an_opaque_piece_percent": 35, "daylight_through_a_10_nm_film_percent": 26, "width_of_hyperbolic_range_eV": 0.0, "absorption_of_a_small_sphere_in_water_um2_per_um3": {"400 to 700 nm": 20, "700 to 1350 nm": 4.7}, "mean_interband_ε2_from_800_to_2500_nm": 44}, "structure": {"cell": {"a": 10.717, "b": 8.048, "c": 6.031}, "sites": [["Ba", "4c", 0, 0.1726, 0.25], ["Cu", "4c", 0, 0.5994, 0.25], ["Cu", "8g", 0.1753, 0.7861, 0.25], ["In", "8e", 0.3007, 0, 0]], "relaxed_in": "r²SCAN", "starting_structure": "a guess, made by putting other elements into a known structure and scaling its cell"}, "ground_state": {"method": "r²SCAN", "program": "dft", "energy_above_hull_meV_per_atom": 165, "magnetic_order": "none"}, "notes_on_the_results": {"notes": ["The free electrons' plasma energy is 3.64 eV (2.9 along a, 3.6 along b and 4.3 along c). The plasmon is given for light polarised along c, where the crystal conducts best. With the transitions between bands, the lowest plasmon lies at 10.52 eV, where that polarisation's ε₁ rises through zero and ε₂, with the free electrons' part, is 0.78.", "For light polarised along c, the ε₂ of the transitions between bands is already over 1 at 0.3 eV, the lowest energy that is looked at, so no onset is given. A clear window, in which it stays under 1 just above the plasmon, is looked for only where the plasmon lies under 5 eV.", "At 633 nm, depending on the polarisation, it reflects 63% along a, 67% along b and 62% along c, a contrast of 5 points.", "The absorption of a small sphere of it in water has no strong, clear peak between 0.5 and 5 eV, but rises to 103 μm² per μm³ by 5 eV. The sphere's plasmon needs ε₁ near −3.5 and a small ε₂.", "From 0.48 eV to 0.79 eV, ε₁ is negative for one polarisation and positive for another. But to count as hyperbolic it has to be larger in size than ε₂ in both, and no such range is 0.05 eV wide. Within that stretch it comes nearest at 0.64 eV, where ε is 12 + 63i along a, −33 + 78i along b and −29 + 51i along c."]}, "run_times": {"this_property": ["r²SCAN single point with independent-particle optics (12 atoms, 240 k-points, 120-point k-mesh for the optics, 178 bands, k·p interpolation between the k-points): 1.8 min on 4 vCPUs (AMD EPYC)."]}}